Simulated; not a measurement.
{"series": "dissociative adsorption, as the strain changes (reaction: AsH₃(g) → AsH₂* + H*; crystal: Si; face: (001)-2×1; cover of the other sites: none; at the two atoms of one dimer (bare Si and bare Si))", "what_changes": "the strain", "about": "These values are gathered from the members' own records, and the series may have further members that aren't given here. A pair of members is compared in the methods that have both. The methods disagree on it if two put it in opposite orders, each by more than any stated margin, and it's otherwise too close to tell if one is within that margin. Signs are counted likewise. A percentage is null where the mean size is within the margin. Agreement between methods doesn't show that they're right.", "quantities": [{"quantity": "the barrier from the lowest earlier minimum on the surface to the saddle, in eV", "methods_and_checks": ["Plane-wave PAW DFT on slabs in the DFT code, with no zero-point terms. A learned potential proposed the structures, r²SCAN+rVV10 converged them, and any other method is a single point on those. This sort of step missed our check against measurements. Against 3 measured activation energies of hydrides' and HCl's sticking on Si(001) and Ge(001), with zero-point terms added and the lowest of our mechanisms for each, r²SCAN+rVV10 was off by 0.33 eV on average (98% of their mean size), and too low in each. On the same structures the error was 0.26 eV (77%) in HSE06-D3(BJ), 0.21 eV (62%) in rev-vdW-DF2, 0.19 eV (57%) in RPBE. An apparent activation energy of sticking is only a rough measure of the saddle's energy from the gas. RPBE has no dispersion term, so can put a state that dispersion binds, as it does a large adsorbed molecule, far too high. The methods' agreement is therefore also counted without it."], "members": [{"member": "strained by −3.0% in its plane", "r²SCAN+rVV10": 0.64, "HSE06-D3(BJ)": 0.73, "rev-vdW-DF2": 0.61, "RPBE": 0.58}, {"member": "strained by −1.5% in its plane", "r²SCAN+rVV10": 0.61, "HSE06-D3(BJ)": 0.69, "rev-vdW-DF2": 0.58, "RPBE": 0.55}, {"member": "none", "r²SCAN+rVV10": 0.58, "HSE06-D3(BJ)": 0.65, "rev-vdW-DF2": 0.56, "RPBE": 0.53}, {"member": "strained by +1.5% in its plane", "r²SCAN+rVV10": 0.55, "HSE06-D3(BJ)": 0.61, "rev-vdW-DF2": 0.52, "RPBE": 0.5}, {"member": "strained by +3.0% in its plane", "r²SCAN+rVV10": 0.53, "HSE06-D3(BJ)": 0.57, "rev-vdW-DF2": 0.5, "RPBE": 0.48}], "agreement": {"margin": 0.03, "all methods but RPBE": {"on_each_member's_sign": {"agree": 5, "disagree": 0}, "on_each_pair's_order": {"agree": 6, "disagree": 0, "too_close_to_tell": 4}}, "all methods": {"on_each_member's_sign": {"agree": 5, "disagree": 0}, "on_each_pair's_order": {"agree": 6, "disagree": 0, "too_close_to_tell": 4}}, "HSE06-D3(BJ) against r²SCAN+rVV10": {"on_each_member's_sign": {"agree": 5, "disagree": 0}, "on_each_pair's_order": {"agree": 6, "disagree": 0, "too_close_to_tell": 4}, "mean_difference": 0.068, "mean_absolute_difference_as_percent_of_the_mean_size": 11.7, "mean_absolute_difference_in_changes_between_members_as_percent_of_their_mean_size": 42.9}, "rev-vdW-DF2 against r²SCAN+rVV10": {"on_each_member's_sign": {"agree": 5, "disagree": 0}, "on_each_pair's_order": {"agree": 6, "disagree": 0, "too_close_to_tell": 4}, "mean_difference": -0.028, "mean_absolute_difference_as_percent_of_the_mean_size": 4.8, "mean_absolute_difference_in_changes_between_members_as_percent_of_their_mean_size": 7.1}, "RPBE against r²SCAN+rVV10": {"on_each_member's_sign": {"agree": 5, "disagree": 0}, "on_each_pair's_order": {"agree": 6, "disagree": 0, "too_close_to_tell": 4}, "mean_difference": -0.054, "mean_absolute_difference_as_percent_of_the_mean_size": 9.3, "mean_absolute_difference_in_changes_between_members_as_percent_of_their_mean_size": 10.7}}}, {"quantity": "the largest rise on the whole way from the reactants to the products, any desorption included, in eV", "methods_and_checks": ["Plane-wave PAW DFT on slabs in the DFT code, with no zero-point terms. A learned potential proposed the structures, r²SCAN+rVV10 converged them, and any other method is a single point on those. This sort of step missed our check against measurements. Against 3 measured activation energies of hydrides' and HCl's sticking on Si(001) and Ge(001), with zero-point terms added and the lowest of our mechanisms for each, r²SCAN+rVV10 was off by 0.33 eV on average (98% of their mean size), and too low in each. On the same structures the error was 0.26 eV (77%) in HSE06-D3(BJ), 0.21 eV (62%) in rev-vdW-DF2, 0.19 eV (57%) in RPBE. An apparent activation energy of sticking is only a rough measure of the saddle's energy from the gas. RPBE has no dispersion term, so can put a state that dispersion binds, as it does a large adsorbed molecule, far too high. The methods' agreement is therefore also counted without it."], "members": [{"member": "strained by −3.0% in its plane", "r²SCAN+rVV10": 0.64, "HSE06-D3(BJ)": 0.73, "rev-vdW-DF2": 0.61, "RPBE": 0.58}, {"member": "strained by −1.5% in its plane", "r²SCAN+rVV10": 0.61, "HSE06-D3(BJ)": 0.69, "rev-vdW-DF2": 0.58, "RPBE": 0.55}, {"member": "none", "r²SCAN+rVV10": 0.58, "HSE06-D3(BJ)": 0.65, "rev-vdW-DF2": 0.56, "RPBE": 0.53}, {"member": "strained by +1.5% in its plane", "r²SCAN+rVV10": 0.55, "HSE06-D3(BJ)": 0.61, "rev-vdW-DF2": 0.52, "RPBE": 0.5}, {"member": "strained by +3.0% in its plane", "r²SCAN+rVV10": 0.53, "HSE06-D3(BJ)": 0.57, "rev-vdW-DF2": 0.5, "RPBE": 0.48}], "agreement": {"margin": 0.03, "all methods but RPBE": {"on_each_member's_sign": {"agree": 5, "disagree": 0}, "on_each_pair's_order": {"agree": 6, "disagree": 0, "too_close_to_tell": 4}}, "all methods": {"on_each_member's_sign": {"agree": 5, "disagree": 0}, "on_each_pair's_order": {"agree": 6, "disagree": 0, "too_close_to_tell": 4}}, "HSE06-D3(BJ) against r²SCAN+rVV10": {"on_each_member's_sign": {"agree": 5, "disagree": 0}, "on_each_pair's_order": {"agree": 6, "disagree": 0, "too_close_to_tell": 4}, "mean_difference": 0.068, "mean_absolute_difference_as_percent_of_the_mean_size": 11.7, "mean_absolute_difference_in_changes_between_members_as_percent_of_their_mean_size": 42.9}, "rev-vdW-DF2 against r²SCAN+rVV10": {"on_each_member's_sign": {"agree": 5, "disagree": 0}, "on_each_pair's_order": {"agree": 6, "disagree": 0, "too_close_to_tell": 4}, "mean_difference": -0.028, "mean_absolute_difference_as_percent_of_the_mean_size": 4.8, "mean_absolute_difference_in_changes_between_members_as_percent_of_their_mean_size": 7.1}, "RPBE against r²SCAN+rVV10": {"on_each_member's_sign": {"agree": 5, "disagree": 0}, "on_each_pair's_order": {"agree": 6, "disagree": 0, "too_close_to_tell": 4}, "mean_difference": -0.054, "mean_absolute_difference_as_percent_of_the_mean_size": 9.3, "mean_absolute_difference_in_changes_between_members_as_percent_of_their_mean_size": 10.7}}}, {"quantity": "the saddle's energy from the gas, in eV", "methods_and_checks": ["Plane-wave PAW DFT on slabs in the DFT code, with no zero-point terms. A learned potential proposed the structures, r²SCAN+rVV10 converged them, and any other method is a single point on those. This sort of step missed our check against measurements. Against 3 measured activation energies of hydrides' and HCl's sticking on Si(001) and Ge(001), with zero-point terms added and the lowest of our mechanisms for each, r²SCAN+rVV10 was off by 0.33 eV on average (98% of their mean size), and too low in each. On the same structures the error was 0.26 eV (77%) in HSE06-D3(BJ), 0.21 eV (62%) in rev-vdW-DF2, 0.19 eV (57%) in RPBE. An apparent activation energy of sticking is only a rough measure of the saddle's energy from the gas. RPBE has no dispersion term, so can put a state that dispersion binds, as it does a large adsorbed molecule, far too high. The methods' agreement is therefore also counted without it."], "members": [{"member": "strained by −3.0% in its plane", "r²SCAN+rVV10": -0.38, "HSE06-D3(BJ)": -0.52, "rev-vdW-DF2": -0.25, "RPBE": 0.18}, {"member": "strained by −1.5% in its plane", "r²SCAN+rVV10": -0.41, "HSE06-D3(BJ)": -0.53, "rev-vdW-DF2": -0.28, "RPBE": 0.14}, {"member": "none", "r²SCAN+rVV10": -0.43, "HSE06-D3(BJ)": -0.55, "rev-vdW-DF2": -0.3, "RPBE": 0.1}, {"member": "strained by +1.5% in its plane", "r²SCAN+rVV10": -0.46, "HSE06-D3(BJ)": -0.57, "rev-vdW-DF2": -0.33, "RPBE": 0.05}, {"member": "strained by +3.0% in its plane", "r²SCAN+rVV10": -0.47, "HSE06-D3(BJ)": -0.58, "rev-vdW-DF2": -0.35, "RPBE": 0.03}], "agreement": {"margin": 0.03, "all methods but RPBE": {"on_each_member's_sign": {"agree": 5, "disagree": 0}, "on_each_pair's_order": {"agree": 4, "disagree": 0, "too_close_to_tell": 6}}, "all methods": {"on_each_member's_sign": {"agree": 0, "disagree": 4, "too_close_to_tell": 1}, "on_each_pair's_order": {"agree": 4, "disagree": 0, "too_close_to_tell": 6}}, "HSE06-D3(BJ) against r²SCAN+rVV10": {"on_each_member's_sign": {"agree": 5, "disagree": 0}, "on_each_pair's_order": {"agree": 4, "disagree": 0, "too_close_to_tell": 6}, "mean_difference": -0.12, "mean_absolute_difference_as_percent_of_the_mean_size": 27.9, "mean_absolute_difference_in_changes_between_members_as_percent_of_their_mean_size": 30.4}, "rev-vdW-DF2 against r²SCAN+rVV10": {"on_each_member's_sign": {"agree": 5, "disagree": 0}, "on_each_pair's_order": {"agree": 6, "disagree": 0, "too_close_to_tell": 4}, "mean_difference": 0.128, "mean_absolute_difference_as_percent_of_the_mean_size": 29.8, "mean_absolute_difference_in_changes_between_members_as_percent_of_their_mean_size": 8.7}, "RPBE against r²SCAN+rVV10": {"on_each_member's_sign": {"agree": 0, "disagree": 4, "too_close_to_tell": 1}, "on_each_pair's_order": {"agree": 6, "disagree": 0, "too_close_to_tell": 4}, "mean_difference": 0.53, "mean_absolute_difference_as_percent_of_the_mean_size": 123.3, "mean_absolute_difference_in_changes_between_members_as_percent_of_their_mean_size": 69.6}}}, {"quantity": "the adsorption energy, in eV", "methods_and_checks": ["Plane-wave PAW DFT on slabs in the DFT code, with no zero-point terms. A learned potential proposed the structures, r²SCAN+rVV10 converged them, and any other method is a single point on those. This sort of step missed our check against measurements. Against 3 measured activation energies of hydrides' and HCl's sticking on Si(001) and Ge(001), with zero-point terms added and the lowest of our mechanisms for each, r²SCAN+rVV10 was off by 0.33 eV on average (98% of their mean size), and too low in each. On the same structures the error was 0.26 eV (77%) in HSE06-D3(BJ), 0.21 eV (62%) in rev-vdW-DF2, 0.19 eV (57%) in RPBE. An apparent activation energy of sticking is only a rough measure of the saddle's energy from the gas. RPBE has no dispersion term, so can put a state that dispersion binds, as it does a large adsorbed molecule, far too high. The methods' agreement is therefore also counted without it."], "members": [{"member": "strained by −3.0% in its plane", "r²SCAN+rVV10": -1.02, "HSE06-D3(BJ)": -1.25, "rev-vdW-DF2": -0.85, "RPBE": -0.4}, {"member": "strained by −1.5% in its plane", "r²SCAN+rVV10": -1.01, "HSE06-D3(BJ)": -1.23, "rev-vdW-DF2": -0.86, "RPBE": -0.41}, {"member": "none", "r²SCAN+rVV10": -1.01, "HSE06-D3(BJ)": -1.2, "rev-vdW-DF2": -0.85, "RPBE": -0.43}, {"member": "strained by +1.5% in its plane", "r²SCAN+rVV10": -1.01, "HSE06-D3(BJ)": -1.18, "rev-vdW-DF2": -0.86, "RPBE": -0.45}, {"member": "strained by +3.0% in its plane", "r²SCAN+rVV10": -1.0, "HSE06-D3(BJ)": -1.16, "rev-vdW-DF2": -0.85, "RPBE": -0.46}], "agreement": {"margin": 0.03, "all methods but RPBE": {"on_each_member's_sign": {"agree": 5, "disagree": 0}, "on_each_pair's_order": {"agree": 0, "disagree": 0, "too_close_to_tell": 10}}, "all methods": {"on_each_member's_sign": {"agree": 5, "disagree": 0}, "on_each_pair's_order": {"agree": 0, "disagree": 4, "too_close_to_tell": 6}}, "HSE06-D3(BJ) against r²SCAN+rVV10": {"on_each_member's_sign": {"agree": 5, "disagree": 0}, "on_each_pair's_order": {"agree": 0, "disagree": 0, "too_close_to_tell": 10}, "mean_difference": -0.194, "mean_absolute_difference_as_percent_of_the_mean_size": 19.2, "mean_absolute_difference_in_changes_between_members_as_percent_of_their_mean_size": null}, "rev-vdW-DF2 against r²SCAN+rVV10": {"on_each_member's_sign": {"agree": 5, "disagree": 0}, "on_each_pair's_order": {"agree": 0, "disagree": 0, "too_close_to_tell": 10}, "mean_difference": 0.156, "mean_absolute_difference_as_percent_of_the_mean_size": 15.4, "mean_absolute_difference_in_changes_between_members_as_percent_of_their_mean_size": null}, "RPBE against r²SCAN+rVV10": {"on_each_member's_sign": {"agree": 5, "disagree": 0}, "on_each_pair's_order": {"agree": 0, "disagree": 0, "too_close_to_tell": 10}, "mean_difference": 0.58, "mean_absolute_difference_as_percent_of_the_mean_size": 57.4, "mean_absolute_difference_in_changes_between_members_as_percent_of_their_mean_size": null}}}, {"quantity": "the reaction energy, in eV", "methods_and_checks": ["Plane-wave PAW DFT on slabs in the DFT code, with no zero-point terms. A learned potential proposed the structures, r²SCAN+rVV10 converged them, and any other method is a single point on those. This sort of step missed our check against measurements. Against 3 measured activation energies of hydrides' and HCl's sticking on Si(001) and Ge(001), with zero-point terms added and the lowest of our mechanisms for each, r²SCAN+rVV10 was off by 0.33 eV on average (98% of their mean size), and too low in each. On the same structures the error was 0.26 eV (77%) in HSE06-D3(BJ), 0.21 eV (62%) in rev-vdW-DF2, 0.19 eV (57%) in RPBE. An apparent activation energy of sticking is only a rough measure of the saddle's energy from the gas. RPBE has no dispersion term, so can put a state that dispersion binds, as it does a large adsorbed molecule, far too high. The methods' agreement is therefore also counted without it."], "members": [{"member": "strained by −3.0% in its plane", "r²SCAN+rVV10": -2.46, "HSE06-D3(BJ)": -2.56, "rev-vdW-DF2": -2.22, "RPBE": -1.77}, {"member": "strained by −1.5% in its plane", "r²SCAN+rVV10": -2.49, "HSE06-D3(BJ)": -2.58, "rev-vdW-DF2": -2.25, "RPBE": -1.82}, {"member": "none", "r²SCAN+rVV10": -2.53, "HSE06-D3(BJ)": -2.6, "rev-vdW-DF2": -2.29, "RPBE": -1.87}, {"member": "strained by +1.5% in its plane", "r²SCAN+rVV10": -2.56, "HSE06-D3(BJ)": -2.62, "rev-vdW-DF2": -2.32, "RPBE": -1.93}, {"member": "strained by +3.0% in its plane", "r²SCAN+rVV10": -2.6, "HSE06-D3(BJ)": -2.65, "rev-vdW-DF2": -2.35, "RPBE": -1.97}], "agreement": {"margin": 0.03, "all methods but RPBE": {"on_each_member's_sign": {"agree": 5, "disagree": 0}, "on_each_pair's_order": {"agree": 6, "disagree": 0, "too_close_to_tell": 4}}, "all methods": {"on_each_member's_sign": {"agree": 5, "disagree": 0}, "on_each_pair's_order": {"agree": 6, "disagree": 0, "too_close_to_tell": 4}}, "HSE06-D3(BJ) against r²SCAN+rVV10": {"on_each_member's_sign": {"agree": 5, "disagree": 0}, "on_each_pair's_order": {"agree": 6, "disagree": 0, "too_close_to_tell": 4}, "mean_difference": -0.074, "mean_absolute_difference_as_percent_of_the_mean_size": 2.9, "mean_absolute_difference_in_changes_between_members_as_percent_of_their_mean_size": 37.1}, "rev-vdW-DF2 against r²SCAN+rVV10": {"on_each_member's_sign": {"agree": 5, "disagree": 0}, "on_each_pair's_order": {"agree": 7, "disagree": 0, "too_close_to_tell": 3}, "mean_difference": 0.242, "mean_absolute_difference_as_percent_of_the_mean_size": 9.6, "mean_absolute_difference_in_changes_between_members_as_percent_of_their_mean_size": 5.7}, "RPBE against r²SCAN+rVV10": {"on_each_member's_sign": {"agree": 5, "disagree": 0}, "on_each_pair's_order": {"agree": 8, "disagree": 0, "too_close_to_tell": 2}, "mean_difference": 0.656, "mean_absolute_difference_as_percent_of_the_mean_size": 25.9, "mean_absolute_difference_in_changes_between_members_as_percent_of_their_mean_size": 45.7}}}]}